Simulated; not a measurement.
{"series": "Crystals of M(C2HF2N)(CO)5 (C2HF2N is [C-]#[N+]C(F)F)", "what_changes": "the metal M, or the crystal's form", "about": "These values are gathered from the members' own records, and the series may have further members that aren't given here. A pair of members is compared in the methods that have both. The methods disagree on it if two put it in opposite orders, each by more than any stated margin, and it's otherwise too close to tell if one is within that margin. Signs are counted likewise. A percentage is null where the mean size is within the margin. Agreement between methods doesn't show that they're right.", "quantities": [{"quantity": "the static energy of sublimation, in kJ/mol", "methods_and_checks": ["Plane-wave PAW DFT in VASP 6.6.1, at 520 eV, without spin–orbit coupling. rev-vdW-DF2 relaxed the crystal, with its cell and in its starting symmetry unless a mode at Γ proved clearly unstable, and the free molecule. r²SCAN-D4, r²SCAN+rVV10 and, in all but the dearest crystals, PBE0-D4 are single points on those structures. The compound is taken to stay this crystal and to evaporate whole: melting, other crystal forms, the loss of a ligand and decomposition weren't calculated, so a value doesn't show that it can be sublimed. In a check against measurements, rev-vdW-DF2 met our marks for enthalpies and temperatures, but missed our mark for changes between like compounds. They're mostly halides, carbonyls, cyclopentadienyls and β-diketonates, with no amide or alkoxide. Some vibrations, single points and gases' shapes were redone after its first scores. On 69 measured crystals the enthalpy's mean error was 13% in rev-vdW-DF2, 13% in r²SCAN-D4, 19% in r²SCAN+rVV10 and 11% in PBE0-D4, with biases of +8%, +3%, +17% and +3%. Part of that is the measurements', as two of one compound differ by 13% on average, in the 39 that have several. In rev-vdW-DF2 the change between 92 like pairs was off by 14 kJ/mol (81% of its mean size), with the right sign in 40 of the 53 changes of 10 kJ/mol or more. On 29, the kelvins at which a measured pressure is reached were off by 8%, 12%, 8% and 12%, in that order of methods, and the pressures by a mean 1.0, 1.6, 1.0 and 1.7 powers of ten. For the 16 metal-organics, hypothetical packings included, log10 of the calculated pressure over the measured one averaged +1.2, +1.9, +0.1 and +2.4, and 9 M(acac)3's entropies of sublimation were 12 to 20% too high, which r²SCAN+rVV10's high enthalpies offset. Hypothetical packings were off by 24% in 25 enthalpies and 15% in 6 temperatures, in rev-vdW-DF2. The worst temperature, ZrBr4's, was off by -44%."], "members": [{"member": "Cr(C2HF2N)(CO)5 in P-1, COD 2004267", "note": "Free Cr(C2HF2N)(CO)5 has 2 modes under 15 cm⁻¹ in size. Unless it's only a group's turning, such a mode swings too far in the harmonic model, and each may overstate the pressure two to four times.", "rev-vdW-DF2": 88.5, "r²SCAN-D4": 92.8, "r²SCAN+rVV10": 104.7, "PBE0-D4": 87.5}, {"member": "Mo(C2HF2N)(CO)5 in P-1, hypothetical, packed as its analogue in COD 2004267", "note": "Free Mo(C2HF2N)(CO)5 has 2 modes under 15 cm⁻¹ in size. Unless it's only a group's turning, such a mode swings too far in the harmonic model, and each may overstate the pressure two to four times.", "rev-vdW-DF2": 89.9, "r²SCAN-D4": 92.2, "r²SCAN+rVV10": 106.9, "PBE0-D4": 86.3}, {"member": "W(C2HF2N)(CO)5 in P-1, hypothetical, packed as its analogue in COD 2004267", "note": "Free W(C2HF2N)(CO)5 has 2 modes under 15 cm⁻¹ in size. Unless it's only a group's turning, such a mode swings too far in the harmonic model, and each may overstate the pressure two to four times.", "rev-vdW-DF2": 92.3, "r²SCAN-D4": 96.0, "r²SCAN+rVV10": 109.9, "PBE0-D4": 92.6}], "agreement": {"margin": 2.0, "all methods": {"on_each_member's_sign": {"agree": 3, "disagree": 0}, "on_each_pair's_order": {"agree": 2, "disagree": 0, "too_close_to_tell": 1}}, "r²SCAN-D4 against rev-vdW-DF2": {"on_each_member's_sign": {"agree": 3, "disagree": 0}, "on_each_pair's_order": {"agree": 2, "disagree": 0, "too_close_to_tell": 1}, "mean_difference": 3.43, "mean_absolute_difference_as_percent_of_the_mean_size": 3.8, "mean_absolute_difference_in_changes_between_members_as_percent_of_their_mean_size": 52.6}, "r²SCAN+rVV10 against rev-vdW-DF2": {"on_each_member's_sign": {"agree": 3, "disagree": 0}, "on_each_pair's_order": {"agree": 2, "disagree": 0, "too_close_to_tell": 1}, "mean_difference": 16.9, "mean_absolute_difference_as_percent_of_the_mean_size": 18.8, "mean_absolute_difference_in_changes_between_members_as_percent_of_their_mean_size": 36.8}, "PBE0-D4 against rev-vdW-DF2": {"on_each_member's_sign": {"agree": 3, "disagree": 0}, "on_each_pair's_order": {"agree": 2, "disagree": 0, "too_close_to_tell": 1}, "mean_difference": -1.43, "mean_absolute_difference_as_percent_of_the_mean_size": 1.8, "mean_absolute_difference_in_changes_between_members_as_percent_of_their_mean_size": 102.6}}}, {"quantity": "the temperature at which the crystal's vapour pressure is 133 Pa, in K", "methods_and_checks": ["Plane-wave PAW DFT in VASP 6.6.1, at 520 eV, without spin–orbit coupling. rev-vdW-DF2 relaxed the crystal, with its cell and in its starting symmetry unless a mode at Γ proved clearly unstable, and the free molecule. r²SCAN-D4, r²SCAN+rVV10 and, in all but the dearest crystals, PBE0-D4 are single points on those structures. The compound is taken to stay this crystal and to evaporate whole: melting, other crystal forms, the loss of a ligand and decomposition weren't calculated, so a value doesn't show that it can be sublimed. Every method shares rev-vdW-DF2's harmonic vibrations. The crystal has no thermal expansion or disorder, which overstates the entropy of sublimation and the pressure. The gas is ideal, with one conformer and any mirror image. Above its melting point the real pressure is the liquid's, which is lower. In a check against measurements, rev-vdW-DF2 met our marks for enthalpies and temperatures, but missed our mark for changes between like compounds. They're mostly halides, carbonyls, cyclopentadienyls and β-diketonates, with no amide or alkoxide. Some vibrations, single points and gases' shapes were redone after its first scores. On 69 measured crystals the enthalpy's mean error was 13% in rev-vdW-DF2, 13% in r²SCAN-D4, 19% in r²SCAN+rVV10 and 11% in PBE0-D4, with biases of +8%, +3%, +17% and +3%. Part of that is the measurements', as two of one compound differ by 13% on average, in the 39 that have several. In rev-vdW-DF2 the change between 92 like pairs was off by 14 kJ/mol (81% of its mean size), with the right sign in 40 of the 53 changes of 10 kJ/mol or more. On 29, the kelvins at which a measured pressure is reached were off by 8%, 12%, 8% and 12%, in that order of methods, and the pressures by a mean 1.0, 1.6, 1.0 and 1.7 powers of ten. For the 16 metal-organics, hypothetical packings included, log10 of the calculated pressure over the measured one averaged +1.2, +1.9, +0.1 and +2.4, and 9 M(acac)3's entropies of sublimation were 12 to 20% too high, which r²SCAN+rVV10's high enthalpies offset. Hypothetical packings were off by 24% in 25 enthalpies and 15% in 6 temperatures, in rev-vdW-DF2. The worst temperature, ZrBr4's, was off by -44%."], "members": [{"member": "Cr(C2HF2N)(CO)5 in P-1, COD 2004267", "note": "Free Cr(C2HF2N)(CO)5 has 2 modes under 15 cm⁻¹ in size. Unless it's only a group's turning, such a mode swings too far in the harmonic model, and each may overstate the pressure two to four times.", "rev-vdW-DF2": 255.0, "r²SCAN-D4": 268.0, "r²SCAN+rVV10": 305.0, "PBE0-D4": 252.0}, {"member": "Mo(C2HF2N)(CO)5 in P-1, hypothetical, packed as its analogue in COD 2004267", "note": "Free Mo(C2HF2N)(CO)5 has 2 modes under 15 cm⁻¹ in size. Unless it's only a group's turning, such a mode swings too far in the harmonic model, and each may overstate the pressure two to four times.", "rev-vdW-DF2": 260.0, "r²SCAN-D4": 267.0, "r²SCAN+rVV10": 312.0, "PBE0-D4": 249.0}, {"member": "W(C2HF2N)(CO)5 in P-1, hypothetical, packed as its analogue in COD 2004267", "note": "Free W(C2HF2N)(CO)5 has 2 modes under 15 cm⁻¹ in size. Unless it's only a group's turning, such a mode swings too far in the harmonic model, and each may overstate the pressure two to four times.", "rev-vdW-DF2": 269.0, "r²SCAN-D4": 280.0, "r²SCAN+rVV10": 323.0, "PBE0-D4": 270.0}], "agreement": {"margin": 5.0, "all methods": {"on_each_member's_sign": {"agree": 3, "disagree": 0}, "on_each_pair's_order": {"agree": 2, "disagree": 0, "too_close_to_tell": 1}}, "r²SCAN-D4 against rev-vdW-DF2": {"on_each_member's_sign": {"agree": 3, "disagree": 0}, "on_each_pair's_order": {"agree": 2, "disagree": 0, "too_close_to_tell": 1}, "mean_difference": 10.3, "mean_absolute_difference_as_percent_of_the_mean_size": 4.0, "mean_absolute_difference_in_changes_between_members_as_percent_of_their_mean_size": 42.9}, "r²SCAN+rVV10 against rev-vdW-DF2": {"on_each_member's_sign": {"agree": 3, "disagree": 0}, "on_each_pair's_order": {"agree": 2, "disagree": 0, "too_close_to_tell": 1}, "mean_difference": 52.0, "mean_absolute_difference_as_percent_of_the_mean_size": 19.9, "mean_absolute_difference_in_changes_between_members_as_percent_of_their_mean_size": 28.6}, "PBE0-D4 against rev-vdW-DF2": {"on_each_member's_sign": {"agree": 3, "disagree": 0}, "on_each_pair's_order": {"agree": 2, "disagree": 0, "too_close_to_tell": 1}, "mean_difference": -4.33, "mean_absolute_difference_as_percent_of_the_mean_size": 1.9, "mean_absolute_difference_in_changes_between_members_as_percent_of_their_mean_size": 85.7}}}]}